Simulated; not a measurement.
{"formula": "CaSc2S4", "space_group": "Pnma", "property": "point defect", "of": {"defect": "S vacancy", "site": ["S", "4c", 0.4668, 0.25, 0.285]}, "method": {"name": "DD-RSH-CAM supercell at one k-point, with the atoms held where r²SCAN left them after a search in PBEsol, and corrected for its size", "program": "VASP 6.6.1, with our DFT code for the band gap and the permittivities, and pydefect 0.10.1 for the correction", "known_error": "Seven anion vacancies' levels were 0.2 eV from measured ones on average."}, "notes": ["A shallow level's depth isn't the hybrid's own, since the model takes its mass and permittivity from the study in r²SCAN.", "The remaining notes are on the crystal's structure and ground state.", "The gap in r²SCAN is typically 20 to 30% too narrow, by our tests."], "caution": "Some of these results are doubtful; see the notes after them.", "values": {"host_band_gap_eV": 2.67, "stable_charges": [2, 1, 0], "further_charges_may_be_stable": true, "transition_levels": [{"charges": "+2/+1", "above_valence_band_eV": 2.57, "below_conduction_band_eV": 0.1, "kind": "shallow donor"}, {"charges": "+1/0", "above_valence_band_eV": null, "below_conduction_band_eV": null}]}, "structure": {"cell": {"a": 11.541, "b": 3.735, "c": 13.491}, "sites": [["Ca", "4c", 0.2399, 0.25, 0.1668], ["Sc", "4c", 0.0574, 0.25, 0.3879], ["Sc", "4c", 0.0857, 0.25, 0.9033], ["S", "4c", 0.0916, 0.25, 0.5748], ["S", "4c", 0.298, 0.25, 0.831], ["S", "4c", 0.3747, 0.25, 0.533], ["S", "4c", 0.4668, 0.25, 0.285]], "relaxed_in": "r²SCAN", "starting_structure": "a measured one from the Crystallography Open Database"}, "ground_state": {"method": "r²SCAN", "program": "our DFT code", "energy_above_hull_meV_per_atom": 0, "magnetic_order": "none"}, "notes_on_the_results": {"notes": ["Charges from +2 to 0 were calculated, in a supercell of 84 atoms whose images lie 11.2 Å apart. There, at one mean-value k-point, away from Γ, VASP relaxed seven defect structures with PBEsol, and then, with r²SCAN, the best at each charge that the defect held. A relaxation stops, often at its first step in the second functional, once it is predicted to gain under 4 meV more in the first or 8 meV in the second, and that gain is counted. One that runs out of steps may have up to 50 meV left. The size correction (after Kumagai and Oba) uses a static permittivity of 17.9 to 20.0 by axis. Of three sites it is on the one that is lowest at a charge of +2, by 0.24 and 0.70 eV in PBEsol. Its other charges were started only there, and on another site its levels may differ. Of the four sites that S has, only three were calculated.", "VASP then ran DD-RSH-CAM on three of the defect's structures and on the perfect cell, with the atoms held. Those are the states that were stable in r²SCAN or might become so, and the hybrid hasn't tested any other charge. The valence-band top is the perfect cell's highest level, moved by r²SCAN's step from its k-point to the true top, and the gap of 2.7 eV is DD-RSH-CAM's by our DFT code. DD-RSH-CAM's share of exact exchange falls from 100% at short range to 15% at long range, which is the inverse of the crystal's electronic permittivity, and is half way between at 0.4 Å.", "As the Fermi level rises through the gap, the defect's charge goes from +2 to +1, then 0. (+2/+1) is shallow: no deeper state of its electron was found, and a hydrogen-like model with a calculated band mass of 0.66 free-electron masses binds it by roughly 0.1 eV. (+1/0) isn't settled: at a charge of 0, its electron might trap itself in so polar a crystal, and no distortion that would trap it was calculated. It isn't known whether the defect can turn negative.", "Counting from the valence-band top, the study from r²SCAN's energies, in HSE06's gap of 2.3 eV, has (+2/+1) shallow, about 0.1 eV from the conduction-band bottom by a hydrogen-like model; (+1/0) not settled.", "At a charge of +2, its 3 nearest Sc (at first 2.53 to 2.55 Å away) move about 0.25 Å outwards, and its nearest Ca (at first 3.07 Å away) moves about 0.25 Å outwards.", "At a charge of +1, DD-RSH-CAM leaves a force of 1.4 eV/Å, net of any in the perfect cell, on an atom of a localised state that misses being stable by 0.01 eV, so that state might gain up to some tenths of an eV by relaxing.", "These further numbers aren't settled. Another state at a charge of +1 isn't counted, since some of the charge is in a band. If it is counted, then by DD-RSH-CAM's own states, at +2 and +1, (+2/+1) lies 0.12 eV below the conduction-band bottom. The energy of so spread an electron depends on the cell. At its one k-point, the perfect crystal's lowest empty level lies 0.36 eV above the conduction-band bottom, and the electron gains up to 0.22 eV by exchange with itself."]}, "run_times": {"this_property": ["Our DFT code, r²SCAN DFPT permittivity and Born charges with their ground state (28 atoms, 24 k-points, further k-points of its own for the field's response): 79 s on 16 vCPUs (AMD EPYC).", "Our DFT code, RPA@r²SCAN dielectric matrix at one q-point with its ground state (28 atoms, 3 k-points, 2,426 empty bands, 100 eV screening cutoff): 5.0 min on 16 vCPUs (Intel Xeon).", "Our DFT code, DD-RSH-CAM single point (28 atoms, 24 k-points): 3.1 min on 32 vCPUs (AMD EPYC).", "Our DFT code, DD-RSH-CAM's screened stand-in single point with band energies (28 atoms, 24 k-points, bands at 2 k-points): 4.2 min on 32 vCPUs (AMD EPYC).", "Our DFT code, r²SCAN single point (28 atoms, 20 k-points): 19 s on 4 vCPUs (Intel Xeon 6975P-C).", "Our DFT code, HSE06 single point with band energies (28 atoms, 24 k-points, bands at 2 k-points): 3.5 min on 32 vCPUs (AMD EPYC).", "Our DFT code, r²SCAN single point with band energies (28 atoms, 48 k-points, bands at 4 k-points): 11 s on 16 vCPUs (AMD EPYC).", "Our DFT code, r²SCAN DFPT Γ-point phonons, permittivity and Born charges with their ground state (28 atoms, 24 k-points, further k-points of its own for the field's response): 3.0 min on 16 vCPUs (AMD EPYC).", "pydefect, finite-size charge corrections, 12 runs: 2 to 3 s each on 4 vCPUs, summing to 32 s.", "Its runs, timed or not, include those on the perfect crystal, and the semilocal search for the defect's structures."]}}